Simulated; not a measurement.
{"formula": "La2CuN2F2", "space_group": "I4/mmm", "property": "lattice thermal conductivity", "of": {"temperature_K": 300}, "method": {"name": "the phonons' Boltzmann equation with three-phonon, four-phonon and isotope scattering but none by electrons, and wave-like tunnelling between branches, on forces from r²SCAN", "program": "The DFT code, phono3py 4.13 and FourPhonon 1.3, with our own scripts for the force constants", "known_error": "In our test on six metals, against the lattice's part in published calculations that have the electrons' scattering, three came within 15% and three were about 2 to 4 times too high, and four carbides and nitrides that we checked for their high values were 4 to 9 times too high."}, "notes": ["The crystal is taken as perfectly ordered, and any mixing of its elements on one kind of site, as in a solid solution, would usually lower the conductivity, and greatly if their masses differ widely.", "The conductivity is a mean over directions, for the perfect lattice as it is at 0 K, whether or not that survives to this temperature.", "The force constants were fitted to the forces in 98 randomly displaced supercells, without the long-range forces of Born charges, which need a gap.", "In r²SCAN the crystal has no gap, or one of under 0.1 eV. Heat that electrons carry, which is most of a good metal's, is left out, and so is their scattering of phonons. In our test, InAs, InSb and black phosphorus, whose calculated gaps are under 0.1 eV, came within 13% of their measured conductivities. Cu, TiC and θ-TaN came within 15% of the lattice's part in published calculations that have that scattering, but W was 4 times as high. Al was about 2 to 3.5 times as high as published even without it. TiN, HfN, TaC and NbC, which were checked for their high values, were 4 to 9 times as high as published lattice parts.", "The strongest bonds set the cubic forces' share, which says little of a loosely held atom.", "The carriers' medians are weighted by the heat that each mode carries, and that of the free path needn't be the product of the other two. These medians follow whichever modes still carry the heat, so more scattering can raise them.", "Branches are counted from the lowest at each wavevector.", "The phonons' mesh has 1,690 wavevectors, and a listed mode's share of the heat is that of all its equivalent wavevectors together. The modes nearest Γ also stand for the longer waves that the mesh misses, so their shares, and those of the lowest frequencies, depend on the mesh.", "Tunnelling between branches is in the conductivity, and is left out of the shares of the heat and of the medians.", "The heat capacity and the diffusivity too are the vibrations' alone.", "The supercells' electrons are smeared by 0.2 eV, which weakens any anomaly that comes from the Fermi surface.", "Wavevectors q are in the reciprocal axes of the conventional cell."], "values": {"conductivity_W_per_m_K": 5.5, "conductivity_by_axis_W_per_m_K": {"a": 6.4, "b": 6.4, "c": 3.5}, "isotopically_pure_conductivity_W_per_m_K": 5.5, "conductivity_in_100_nm_grains_W_per_m_K": 4.0, "conductivity_by_axis_within_one_100_nm_grain_W_per_m_K": {"a": 4.9, "b": 4.9, "c": 2.4}, "frequency_below_which_heat_is_carried_in_100_nm_grains_cm-1": {"50%": 95, "90%": 257}, "percent_of_heat_by_the_lowest_three_branches_in_100_nm_grains": 53, "lattice_thermal_diffusivity_mm2_per_s": 2.2, "isochoric_heat_capacity_MJ_per_m3_K": 2.45, "heat_carriers": {"median_free_path_nm": 16, "median_speed_km_per_s": 2.8, "median_lifetime_ps": 6.0, "percent_of_heat_capacity_that_carries_half_the_heat": 1.6}, "frequency_below_which_heat_is_carried_cm-1": {"50%": 72, "90%": 232}, "percent_of_heat_by_frequency_cm-1": {"0 to 50": 34, "50 to 100": 31, "100 to 150": 13, "150 to 200": 7, "200 to 250": 9, "250 to 300": 2, "300 to 350": 1, "over 350": 5}, "percent_of_heat_by_branch": {"1": 18, "2": 26, "3": 21, "4": 4, "5": 7, "6": 2, "7 to 21": 22}, "modes_that_carry_the_most_heat": [{"branch": 2, "at": "q = (1/13, 0, 0)", "equivalent_wavevectors": 4, "frequency_cm-1": 22, "speed_km_per_s": 3.4, "lifetime_ps": 150, "percent_of_heat": 6.3}, {"branch": 1, "at": "q = (1/13, 0, 1/5)", "equivalent_wavevectors": 8, "frequency_cm-1": 26, "speed_km_per_s": 3.1, "lifetime_ps": 56, "percent_of_heat": 3.2}, {"branch": 3, "at": "q = (1/13, 0, 0)", "equivalent_wavevectors": 4, "frequency_cm-1": 37, "speed_km_per_s": 5.7, "lifetime_ps": 21, "percent_of_heat": 2.5}, {"branch": 3, "at": "q = (1/13, 0, 1/5)", "equivalent_wavevectors": 8, "frequency_cm-1": 44, "speed_km_per_s": 5.2, "lifetime_ps": 16, "percent_of_heat": 2.4}, {"branch": 3, "at": "q = (1/13, 1/13, 0)", "equivalent_wavevectors": 4, "frequency_cm-1": 55, "speed_km_per_s": 5.6, "lifetime_ps": 23, "percent_of_heat": 2.2}, {"branch": 2, "at": "q = (1/13, 0, 1/5)", "equivalent_wavevectors": 8, "frequency_cm-1": 27, "speed_km_per_s": 3.3, "lifetime_ps": 31, "percent_of_heat": 2.0}, {"branch": 3, "at": "q = (1/13, 1/13, 1/5)", "equivalent_wavevectors": 8, "frequency_cm-1": 58, "speed_km_per_s": 5.3, "lifetime_ps": 13, "percent_of_heat": 2.0}, {"branch": 3, "at": "q = (0, 0, 1/5)", "equivalent_wavevectors": 2, "frequency_cm-1": 29, "speed_km_per_s": 5.6, "lifetime_ps": 43, "percent_of_heat": 1.8}], "heat_capacity_weighted_anharmonic_linewidth_percent_of_frequency": 3.0, "cubic_forces_at_classical_thermal_displacements_percent_of_harmonic": 18, "four_phonon_percent_of_heat_carrying_phonons_scattering": 9, "tunnelling_percent_of_conductivity": 6}, "structure": {"cell": {"a": 4.007, "c": 13.002}, "sites": [["La", "4e", 0, 0, 0.3767], ["Cu", "2a", 0, 0, 0], ["N", "4c", 0, 0.5, 0], ["F", "4d", 0, 0.5, 0.25]], "relaxed_in": "r²SCAN", "starting_structure": "a calculated one from the Materials Project"}, "ground_state": {"method": "r²SCAN", "program": "dft", "energy_above_hull_meV_per_atom": 128, "magnetic_order": "none"}, "notes_on_the_results": {"notes": ["The conductivity would be 10% higher without four-phonon scattering, and unchanged in the relaxation-time approximation.", "Our own correction for the longest sound waves, which phono3py's mesh samples poorly, gives 10% of the conductivity.", "The grains' walls are taken to scatter every phonon. The conductivity in grains includes 0.32 W/(m K) of tunnelling, which was calculated again with the walls' scattering added to the modes' widths. The values by axis within one grain include tunnelling.", "Tunnelling isn't calculated again for the mean values without four-phonon scattering and with one isotope of each element, but is held at 0.32 W/(m K).", "By the fitted force constants, the lowest optical mode at Γ is 91 cm⁻¹, moving the atoms mostly perpendicular to c, with 100% of its kinetic energy on La; and the lowest mode of the waves that double the cell, at the zone-boundary point q = (0, 0, 1), is 57 cm⁻¹, moving the atoms mostly perpendicular to c, with 71% of its kinetic energy on La and 21% on Cu. A mode can be low because its atoms are heavy, so these shares needn't show which atom is held most loosely.", "A separate calculation of its harmonic spectrum, by frozen waves, found no imaginary mode at its own wavevectors."]}, "run_times": {"this_property": ["Drawing of randomly displaced supercells: 2 s on 4 vCPUs (AMD EPYC).", "r²SCAN single point, 102 runs: from 11 s (35 atoms, 36 k-points) to 75 s (35 atoms, 48 k-points) on 16 vCPUs, summing to 47 min.", "phono3py and FourPhonon, phonon Boltzmann transport with three-phonon scattering and randomly sampled four-phonon processes, after a fit of force constants to given forces (7 atoms, 1,690 three-phonon q-points): 4.8 min on 16 vCPUs (AMD EPYC).", "Together these used 14 vCPU-hours."]}}